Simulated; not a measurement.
{"formula": "Ho5Ru19P12", "space_group": "P-62m", "property": "electric field gradients and quadrupole couplings", "method": {"name": "r²SCAN", "program": "our DFT code", "known_error": "In our tests on 74 crystals, 83 quadrupole couplings of various elements lay typically 10% from the measured ones, and within 25% four times in five, though small ones can be far off."}, "notes": ["The gradients are for atoms at rest. Vzz is the tensor's principal value of largest size. A coupling is the size of eQVzz/h, for the isotope's tabulated quadrupole moment Q (Stone, IAEA, INDC(NDS)-0833, 2021). A site's number counts its element's sites in the structure's order.", "In our tests on five metals of lanthanides with 4f in the core, each relaxed in both codes, our DFT code's and VASP's gradients at atoms other than the lanthanide and Pt differed by up to a quarter, and small ones and their asymmetries by more.", "Any hyperfine field from the 4f moments of Ho is left out.", "The remaining notes are on the crystal's structure and ground state.", "Ho is calculated as trivalent, with its 4f electrons held in the core, so their moment and levels are left out. Its PAW file is pslibrary's, regenerated with an added f projector that was set by agreement with VASP."], "caution": "Some of these results are doubtful; see the notes after them.", "structure": {"cell": {"a": 12.425, "c": 3.954}, "sites": [["Ho", "2c", "1/3", "2/3", 0], ["Ho", "3g", 0.1835, 0, 0.5], ["Ru", "1a", 0, 0, 0], ["Ru", "3f", 0.5547, 0, 0], ["Ru", "3g", 0.7175, 0, 0.5], ["Ru", "6j", 0.1851, 0.808, 0], ["Ru", "6k", 0.1259, 0.4924, 0.5], ["P", "3f", 0.3729, 0, 0], ["P", "3f", 0.8154, 0, 0], ["P", "6k", 0.1716, 0.6942, 0.5]], "relaxed_in": "r²SCAN", "starting_structure": "a calculated one from the Materials Project"}, "values": {"sites": {"Ho1": {"Vzz_1e21_V_per_m2": null}, "Ho2": {"Vzz_1e21_V_per_m2": null}, "Ru1": {"Vzz_1e21_V_per_m2": 15.4, "asymmetry": 0.0, "Vzz_axis": "along c", "isotope": "101Ru", "quadrupole_coupling_size_MHz": 171, "highest_NQR_line_MHz": 51.2}, "Ru2": {"Vzz_1e21_V_per_m2": -8.88, "asymmetry": 0.7, "Vzz_axis": "at right angles to c (towards a neighbouring P)", "isotope": "101Ru", "quadrupole_coupling_size_MHz": 98.7, "highest_NQR_line_MHz": 27.5}, "Ru3": {"Vzz_1e21_V_per_m2": 4.62, "asymmetry": 0.41, "Vzz_axis": "at right angles to c", "isotope": "101Ru", "quadrupole_coupling_size_MHz": 51.3, "highest_NQR_line_MHz": 14.9}, "Ru4": {"Vzz_1e21_V_per_m2": 5.48, "asymmetry": 0.07, "Vzz_axis": "at right angles to c", "isotope": "101Ru", "quadrupole_coupling_size_MHz": 60.9, "highest_NQR_line_MHz": 18.3}, "Ru5": {"Vzz_1e21_V_per_m2": 3.56, "asymmetry": 0.55, "Vzz_axis": "at right angles to c", "isotope": "101Ru", "quadrupole_coupling_size_MHz": 39.6, "highest_NQR_line_MHz": 11.3}, "P1": {"Vzz_1e21_V_per_m2": 3.51, "asymmetry": 0.35}, "P2": {"Vzz_1e21_V_per_m2": -2.35, "asymmetry": 0.51}, "P3": {"Vzz_1e21_V_per_m2": 2.86, "asymmetry": 0.84}}}, "ground_state": {"method": "r²SCAN", "program": "our DFT code", "energy_above_hull_meV_per_atom": 0, "magnetic_order_without_4f_moments": "none"}, "notes_on_the_results": {"notes": ["In 10²¹ V/m², Vzz comes out as +0.89 (asymmetry 0.00) at Ho1 and −5.27 (asymmetry 0.43) at Ho2. That isn't given as a value, since the 4f electrons are frozen as a round shell, which leaves out their own gradient.", "By Löwdin's projections, Ru1's d orbitals hold 7.65 electrons, and dxy + dx²−y² − (dxz + dyz)/2 − dz² is −0.22, with z along the axis of Vzz; Ru2's d orbitals hold 7.40 electrons, and dxy + dx²−y² − (dxz + dyz)/2 − dz² is −0.01, with z along the axis of Vzz; Ru4's d orbitals hold 7.50 electrons, and dxy + dx²−y² − (dxz + dyz)/2 − dz² is −0.13, with z along the axis of Vzz. These counts move charge from anions to cations, so they compare only between sites with like neighbours, and to about 0.03 electron. A positive imbalance makes Vzz more positive, but uneven p orbitals, which aren't counted, often outweigh it.", "At P1, P2 and P3, a coarser mesh of k-points may change the gradient by up to a quarter, or by 0.04 × 10²¹ V/m² where it is small.", "Where the asymmetry is near 1, Vzz's sign and axis say little."]}, "run_times": {"this_property": ["Our DFT code, r²SCAN single point with electric field gradients, 2 runs (36 atoms): 50 s (176 k-points) and 72 s (325 k-points) on 16 vCPUs (AMD EPYC).", "Our DFT code, r²SCAN single point (36 atoms, 208 k-points): 78 s on 16 vCPUs (AMD EPYC).", "Together these used 53 vCPU-minutes."]}}